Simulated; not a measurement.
{"formula": "La4GeAs2", "space_group": "I-42d", "property": "relaxed structure and formation energy", "method": {"name": "r²SCAN+rVV10", "program": "dft"}, "notes": ["A learned potential took the relaxation's first steps, and DFT finished it. No distortion of lower symmetry was looked for, except any that an order of spins or orbitals brings, so the crystal may be unstable against one.", "The hull is built from a list of measured and predicted phases of these elements, in the same method. Most of those were relaxed by a learned potential and then loosely by DFT, which in a few left the potential's cell as it was.", "The states at the Fermi level are averaged over about 0.1 eV.", "Our list of phases has no other structure of this formula, so none was compared."], "structure": {"cell": {"a": 9.233, "c": 9.234}, "sites": [["La", "16e", 0.0659, 0.1813, 0.307], ["Ge", "4a", 0, 0, 0], ["As", "8d", 0.3742, 0.25, 0.125]], "relaxed_in": "r²SCAN+rVV10", "before_relaxation": {"source": "a calculated one from the Alexandria database", "space_group": "I-42d", "cell": {"a": 9.273, "c": 9.276}, "sites": [["La", "16e", 0.0658, 0.1811, 0.3076], ["Ge", "4a", 0, 0, 0], ["As", "8d", 0.3744, 0.25, 0.125]]}}, "values": {"formation_energy_eV_per_atom": -1.361, "energy_above_hull_meV_per_atom": 14, "cohesive_energy_eV_per_atom": 5.23, "band_gap_eV": 0.0, "states_at_fermi_level_per_eV_per_atom": 1.02, "unenhanced_sommerfeld_coefficient_mJ_per_K2_per_mol_of_atoms": 2.41, "density_g_per_cm3": 6.57, "volume_Å3_per_atom": 28.12, "magnetic_order": "none", "dimensions_of_bonding": 3, "is_polar": false, "nearest_neighbours_Å": {"La–As": 3.03, "La–Ge": 3.05}, "neighbours": {"La": "4 As (1 at 3.03, 1 at 3.05 and 2 at 3.37 Å), 2 Ge at 3.05 and 3.35 Å and 5 La at 3.56 to 4.00 Å", "Ge": "8 La (4 at 3.05 and 4 at 3.35 Å)", "As": "8 La (2 at 3.03, 2 at 3.05 and 4 at 3.37 Å)"}, "lowest_mixture_of_other_formulas": [{"formula": "LaAs", "space_group": "Fm-3m", "share_of_atoms": 0.571, "formation_energy_eV_per_atom": -1.834, "structure_is_from": "the Materials Project"}, {"formula": "La4Ge3", "space_group": "I-43d", "share_of_atoms": 0.333, "formation_energy_eV_per_atom": -0.979, "structure_is_by_analogy": true}, {"formula": "La", "share_of_atoms": 0.095}], "energy_above_that_mixture_meV_per_atom": 14}, "notes_on_the_results": {"notes": ["Through its 4 As, La shares a face with 1 La, edges with 5 La, and corners with 15 La (La–As–La 65 to 160°). That count leaves out Ge.", "The formation energy is relative to double hcp La, diamond Ge and grey As.", "The relaxed crystal is itself among the listed phases, one from Alexandria.", "No lower state came from starting with parallel or opposed spins. The first, coarse run had moments, which died in the relaxation."], "on_the_method": {"known_error": "On compounds with a large volume per atom in our tests, it missed measured formation enthalpies by 0.06 eV per atom and volumes by 1.7% on average. Its competing phases and elements may have used any of our builds. Put on one zero, their energies agreed within 0.13 meV per atom in nine of ten, but about one magnetic run in fifty ended in another state."}}, "run_times": {"relaxation_and_ground_state": ["The learned potential PET-MAD, first guess at the structure, which DFT may not use (14 atoms): 14 s on 4 vCPUs (AMD EPYC).", "r²SCAN+rVV10 single point, 2 runs (14 atoms): 21 s (5×5×5 k-mesh, light settings) and 36 s (3×3×3 k-mesh, spin-polarised) on 4 vCPUs (AMD EPYC).", "r²SCAN+rVV10 single point, 14 runs (14 atoms): from 15 s to 36 s (both of those: 5×5×5 k-mesh, spin-polarised, light settings) on 16 vCPUs (AMD EPYC), summing to 5.8 min.", "r²SCAN+rVV10 relaxation, 2 runs (14 atoms, 5×5×5 k-mesh, spin-polarised, 5 steps): 56 to 58 s each on 16 vCPUs (AMD EPYC).", "r²SCAN+rVV10 single point with band energies (14 atoms, 5×5×5 k-mesh, bands at 71 k-points): 28 s on 16 vCPUs (AMD EPYC).", "Together these used 2.3 vCPU-hours."]}}